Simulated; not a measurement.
{"formula": "ScCo4P2", "space_group": "P4_2/mnm", "property": "relaxed structure and formation energy", "method": {"name": "r²SCAN", "program": "dft", "known_error": "On magnetic metals in our tests, it missed measured formation enthalpies by 0.08 eV per atom and volumes by 2% on average. Its competing phases and elements may have used any of our builds. Put on one zero, their energies agreed within 0.13 meV per atom in nine of ten, but about one magnetic run in fifty ended in another state."}, "notes": ["A learned potential took the relaxation's first steps, and DFT finished it. No distortion of lower symmetry was looked for, except any that an order of spins or orbitals brings, so the crystal may be unstable against one.", "The hull is built from a list of measured and predicted phases of these elements, in the same method. Most of those were relaxed by a learned potential and then loosely by DFT, which in a few left the potential's cell as it was.", "In our tests the cohesive energies of 22 transition metals missed by 0.4 eV per atom on average, and a compound carries its elements' errors in proportion.", "The states at the Fermi level are averaged over about 0.1 eV.", "The formation energy is relative to hcp Sc (ferromagnetic in r²SCAN, unlike the real metal; the moments lower that metal by about 40 meV per Sc atom), ferromagnetic fcc Co (lower in r²SCAN than its usual form) and black P (measured enthalpies usually start from red P or else from white P, which lies higher).", "Our list of phases has no other structure of this formula, so none was compared.", "r²SCAN puts the magnetic metals Cr, Fe and Co too low in energy beside many of their compounds, so one that has been made can seem unstable, most of all where that element is among its competing phases. In our tests, the formation energies of CoSb, Co₂P, Zr₂Co, HfCo₂, FeGe, FeSi and Cr₃Si lay about 0.1 to 0.2 eV per atom above measured ones, but those of Pt's alloys with Cr or Fe (CrPt₃, FePt, FePt₃ and Fe₃Pt) lay about as far below.", "r²SCAN can give a metal moments that are too large, or that the real one lacks, and can choose the wrong order."], "caution": "Some of these results are doubtful; see the notes after them.", "structure": {"cell": {"a": 6.864, "c": 3.531}, "sites": [["Sc", "2a", 0, 0, 0], ["Co", "8i", 0.1632, 0.5786, 0], ["P", "4f", 0.2767, 0.2767, 0]], "relaxed_in": "r²SCAN", "before_relaxation": {"source": "a calculated one, made by putting other elements into a structure from the Materials Project or the Crystallography Open Database and relaxing it with the learned potential PET-OMat", "space_group": "P4_2/mnm", "cell": {"a": 6.899, "c": 3.516}, "sites": [["Sc", "2a", 0, 0, 0], ["Co", "8i", 0.1633, 0.5793, 0], ["P", "4f", 0.2755, 0.2755, 0]]}}, "values": {"formation_energy_eV_per_atom": -0.703, "energy_above_hull_meV_per_atom": 49, "cohesive_energy_eV_per_atom": 4.95, "band_gap_eV": 0.0, "states_at_fermi_level_per_eV_per_atom": 0.43, "unenhanced_sommerfeld_coefficient_mJ_per_K2_per_mol_of_atoms": 1.02, "density_g_per_cm3": 6.84, "volume_Å3_per_atom": 11.88, "magnetic_order": "antiferromagnetic", "kind_of_order_is_decided_in_this_method": true, "net_moment_μB_per_formula_unit": 0.0, "dimensions_of_bonding": 3, "is_polar": false, "nearest_neighbours_Å": {"Co–P": 2.21, "Sc–P": 2.69}, "neighbours": {"Sc": "6 P (2 at 2.69 and 4 at 2.80 Å), 12 Co (8 at 2.96 and 4 at 3.10 Å) and 2 Sc at 3.53 Å [ScP₆ octahedron, angles 78 to 102°]", "Co": "3 P (1 at 2.21 and 2 at 2.27 Å), 6 Co (5 at 2.49 and 1 at 2.51 Å) and 3 Sc (2 at 2.96 and 1 at 3.10 Å)", "P": "6 Co (2 at 2.21 and 4 at 2.27 Å) and 3 Sc (1 at 2.69 and 2 at 2.80 Å)"}, "lowest_mixture_of_other_formulas": [{"formula": "ScCo5P3", "space_group": "Pnma", "share_of_atoms": 0.643, "formation_energy_eV_per_atom": -0.786, "structure_is_from": "the Materials Project"}, {"formula": "ScCoP", "space_group": "Pnma", "share_of_atoms": 0.214, "formation_energy_eV_per_atom": -1.15, "structure_is_from": "the Materials Project"}, {"formula": "Co", "share_of_atoms": 0.143}], "energy_above_that_mixture_meV_per_atom": 49}, "notes_on_the_results": {"notes": ["Through its 6 P, Sc shares edges with 2 Sc and 12 Co, and corners with 8 Sc (Sc–P–Sc 141°) and 12 Co. Through its 3 P, Co shares edges with 3 Sc and 1 Co, and corners with 3 Sc and 13 Co (Co–P–Co 68 to 146°).", "The relaxed crystal is itself among the listed phases, one built by analogy with a form of ScFe₄P₂.", "Against the structure on which the magnetic orders were first compared, the lowest one's relaxation strains the crystal by up to 1.8% and shifts atoms by up to 0.05 Å."]}, "run_times": {"relaxation_and_ground_state": ["The learned potential PET-OMat, first guess at the structure, which DFT may not use (14 atoms): 13 s on 4 vCPUs (AMD EPYC).", "r²SCAN single point, 10 runs (14 atoms): from 10 s (180 k-points, light settings) to 48 s (180 k-points, spin-polarised, light settings) on 4 vCPUs (AMD EPYC), summing to 4.9 min.", "r²SCAN single point, 26 runs (spin-polarised): from 14 s (14 atoms, 180 k-points, light settings) to 37 s (28 atoms, 96 k-points, light settings) on 16 vCPUs (AMD EPYC), summing to 9.0 min.", "r²SCAN relaxation, 4 runs (14 atoms, spin-polarised): from 13 s to 49 s (both of those: 216 k-points, 6 steps) on 16 vCPUs (AMD EPYC), summing to 2.2 min.", "r²SCAN single point, 3 runs (14 atoms, 180 k-points, spin-polarised, light settings): 2.3 to 4.5 min each on 4 vCPUs (AMD EPYC), summing to 9.3 min.", "r²SCAN single point, 4 runs (spin-polarised, light settings): from 26 s (28 atoms, 90 k-points) to 3.1 min (14 atoms, 180 k-points) on 16 vCPUs (AMD EPYC), summing to 8.6 min.", "r²SCAN single point, with its SCF unconverged (14 atoms, 180 k-points, spin-polarised, light settings): 9.3 min on 4 vCPUs (AMD EPYC).", "r²SCAN single point with band energies (14 atoms, 504 k-points, bands at 189 k-points, spin-polarised): 31 s on 16 vCPUs (AMD EPYC).", "Together these used 7.0 vCPU-hours."]}}